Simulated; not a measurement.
{"formula": "LaAuSb2", "space_group": "I4/mmm", "property": "orbital make-up of the electronic states", "method": {"name": "r²SCAN+rVV10, with Löwdin's projections of the states", "program": "our DFT code", "known_error": "In our tests on 61 crystals, our DFT code and VASP agreed within 0.05 eV on a centre and 1 point on a share nine times in ten, but another choice of orbitals often changes a share by 10 to 60% of itself, and typically moves a centre by 0.1 eV, or by 0.3 for an early metal's d and 0.7 for a metal's p."}, "notes": ["Our DFT code projects the states on free atoms' orbitals, made orthogonal by Löwdin's method, and our own script averages over energy, so counts and shares are approximate.", "A shell's centre is the mean energy of the middle 80% of its filled states, over all its element's atoms, and its marks are the means around their 10% and 90% points. Its count includes its share of the bonds, so a formally empty shell has one too.", "Energies are from the Fermi level, and states are counted down to −12 eV, or −17 for La 5d, Sb 5s and Sb 5p. A shell may have gaps between its marks, so its centre is a mean and needn't be a level. Weight in a distant band can pull a mark far out, and the centre too.", "Densities of states are of both spins, and are converged to about 5%, except beside narrow peaks and in dips. Those at the Fermi level are averaged over about 0.1 eV, so beside a steep edge they take in its tail.", "The rest of the states lies in shells that aren't named, such as most elements' outer s, or in no orbital, as between the atoms. Most metals' empty p shells aren't projected on, so their neighbours' counts and shares take in part of that weight.", "The d shell of La is wide enough to take in part of the neighbours' states, so its weight in the filled states and at the Fermi level can be too high.", "The f shell of La is empty in the free atom, so its count is mixed in from other states, and its weight in the filled states and at the Fermi level depends much on the projection.", "These states are calculated without spin–orbit coupling, which would split Au 5d and Sb 5p."], "caution": "The crystal's structure or ground state is in some doubt; see the notes after the results.", "values": {"filled_shells": {"La 5d": {"electrons_per_atom": 2.2, "centre_eV": -2.73, "lower_mark_eV": null, "upper_mark_eV": -0.6}, "La 4f": {"electrons_per_atom": 0.2, "centre_eV": -1.45, "lower_mark_eV": -5.1, "upper_mark_eV": -0.2}, "Au 5d": {"electrons_per_atom": 9.7, "centre_eV": -4.66, "lower_mark_eV": -5.8, "upper_mark_eV": -2.8}, "Sb 5s": {"electrons_per_atom": 1.6, "centre_eV": -9.3, "lower_mark_eV": -10.7, "upper_mark_eV": -4.6}, "Sb 5p": {"electrons_per_atom": 3.5, "centre_eV": -2.72, "lower_mark_eV": -5.9, "upper_mark_eV": -0.6}}, "states_at_the_fermi_level_per_eV_per_atom": 0.23, "mean_states_per_eV_per_atom_in_ranges_from_the_fermi_level": {"−1.5 to 0 eV": 0.55, "−0.3 to 0 eV": 0.29, "0 to 0.3 eV": 0.2, "0 to 1.5 eV": 0.27}, "shares_at_the_fermi_level_percent": {"Sb 5p": 59, "La 5d": 17, "La 4f": 8, "Au 5d": 6, "Sb 5s": 5, "the rest": 4}, "states_at_the_fermi_level_per_eV_per_atom_of_its_element": {"La 5d": 0.16, "La 4f": 0.075, "Au 5d": 0.056, "Sb 5s": 0.022, "Sb 5p": 0.28}}, "structure": {"cell": {"a": 4.429, "c": 21.26}, "sites": [["La", "4e", 0, 0, 0.1224], ["Au", "4d", 0, 0.5, 0.25], ["Sb", "4c", 0, 0.5, 0], ["Sb", "4e", 0, 0, 0.3339]], "relaxed_in": "r²SCAN+rVV10", "starting_structure": "a calculated one from the Alexandria database"}, "ground_state": {"method": "r²SCAN+rVV10", "program": "our DFT code", "energy_above_hull_meV_per_atom": 39, "magnetic_order": "none"}, "notes_on_the_results": {"notes": ["Part of La 5d lies far down, among the s bands, which pull its lower mark down to −8.3 eV, so that isn't given as a value.", "Within 1.5 eV of the Fermi level the density of states, per eV and atom and averaged over about 0.1 eV, is highest (0.78) at −0.60 eV. Within 1.5 eV of the Fermi level it is lowest (0.14) at +0.40 eV.", "The remaining notes are on the crystal's structure and ground state.", "Another structure of this formula, a measured one (COD 1510213) in space group P4/nmm, lies 8 meV per atom below the crystal."]}, "run_times": {"this_property": ["Our DFT code, r²SCAN+rVV10 single point with density of states (8 atoms, 8×8×8 k-mesh, 15×15×15 k-mesh for the density of states): 27 s on 16 vCPUs (AMD EPYC)."]}}